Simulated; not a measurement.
{"formula": "Na6O(AsO4)Cl", "space_group": "F-43m", "property": "electric field gradients and quadrupole couplings", "method": {"name": "r²SCAN", "program": "dft", "known_error": "In our tests on 74 crystals, 83 quadrupole couplings of various elements lay typically 10% from the measured ones, and within 25% four times in five, though small ones can be far off."}, "notes": ["The gradients are for atoms at rest. Vzz is the tensor's principal value of largest size. A coupling is the size of eQVzz/h, for the isotope's tabulated quadrupole moment Q (Stone, IAEA, INDC(NDS)-0833, 2021). A site's number counts its element's sites in the structure's order.", "The remaining notes are on the crystal's structure and ground state.", "The gap in r²SCAN is typically 20 to 30% too narrow, by our tests."], "structure": {"cell": {"a": 9.506}, "sites": [["Na", "24f", 0.235, 0, 0], ["As", "4c", 0.25, 0.25, 0.25], ["O", "4a", 0, 0, 0], ["O", "16e", 0.353, 0.353, 0.353], ["Cl", "4d", 0.75, 0.75, 0.75]], "relaxed_in": "r²SCAN", "starting_structure": "a calculated one, made by putting other elements into a structure from the Materials Project or the Crystallography Open Database and relaxing it with the learned potential PET-OMat"}, "values": {"sites": {"Na": {"Vzz_1e21_V_per_m2": 2.59, "asymmetry": 0.28, "Vzz_axis": "along ⟨110⟩", "isotope": "23Na", "quadrupole_coupling_size_MHz": 6.5, "highest_NQR_line_MHz": 3.29}, "As": {"Vzz_1e21_V_per_m2": 0.0}, "O1": {"Vzz_1e21_V_per_m2": 0.0}, "O2": {"Vzz_1e21_V_per_m2": 12.6, "asymmetry": 0.0, "isotope": "17O", "quadrupole_coupling_size_MHz": 7.82, "highest_NQR_line_MHz": 2.35}, "Cl": {"Vzz_1e21_V_per_m2": 0.0}}}, "ground_state": {"method": "r²SCAN", "program": "dft", "energy_above_hull_meV_per_atom": 19, "magnetic_order": "none"}, "run_times": {"this_property": ["r²SCAN single point with electric field gradients (13 atoms, 6×6×6 k-mesh): 10 s on 4 vCPUs (Intel Xeon)."]}}